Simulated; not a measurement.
{"formula": "Rb4VTe4", "space_group": "P4_2/nmc", "property": "relaxed structure and formation energy", "method": {"name": "r²SCAN+rVV10", "program": "dft"}, "notes": ["A learned potential took the relaxation's first steps, and DFT finished it. No distortion of lower symmetry was looked for, except any that an order of spins or orbitals brings, so the crystal may be unstable against one.", "The values with spin–orbit coupling rest on a further run, with no atom moved and the spins started along c. All the others leave it out.", "The hull is built from a list of measured and predicted phases of these elements, in the same method. Most of those were relaxed by a learned potential and then loosely by DFT, which in a few left the potential's cell as it was.", "In our tests the cohesive energies of 22 transition metals missed by 0.4 eV per atom on average, and a compound carries its elements' errors in proportion.", "The formation energy is relative to bcc Rb, bcc V and trigonal Te.", "Our list of phases has no other structure of this formula, so none was compared.", "Without a U, the gap in r²SCAN+rVV10 of a compound with moments on an open d shell can be several times too narrow.", "r²SCAN+rVV10 can choose the wrong magnetic order, or give one to a crystal that really has none."], "caution": "Some of these results are doubtful; see the notes after them.", "values": {"formation_energy_eV_per_atom": -1.005, "energy_above_hull_meV_per_atom": 2, "cohesive_energy_eV_per_atom": 3.04, "band_gap_eV": 0.34, "gap_is_direct": true, "least_direct_gap_eV": 0.34, "density_g_per_cm3": 3.87, "volume_Å3_per_atom": 43.05, "magnetic_order": "ferromagnetic", "kind_of_order_is_decided_in_this_method": false, "net_moment_μB_per_formula_unit": 1.0, "formation_energy_with_spin_orbit_eV_per_atom": -1.001, "band_gap_with_spin_orbit_eV": 0.33, "dimensions_of_bonding": 3, "is_polar": false, "nearest_neighbours_Å": {"V–Te": 2.57, "Rb–Te": 3.69}, "neighbours": {"Rb": "6 Te (3 at 3.69, 2 at 3.71 and 1 at 3.95 Å) and 1 V at 3.76 Å [RbTe₆ octahedron, angles 65 to 104°]", "V": "4 Te at 2.57 Å [VTe₄ tetrahedron, angles 107 to 115°]", "Te": "1 V at 2.57 Å and 6 Rb (3 at 3.69, 2 at 3.71 and 1 at 3.95 Å)"}, "lowest_mixture_of_other_formulas": [{"formula": "Rb5Te3", "space_group": "I4/m", "share_of_atoms": 0.444, "formation_energy_eV_per_atom": -1.175, "structure_is_by_analogy": true}, {"formula": "Rb2Te2", "space_group": "Pbam", "share_of_atoms": 0.333, "formation_energy_eV_per_atom": -1.033, "structure_is_from": "the Materials Project"}, {"formula": "VTe", "space_group": "P6_3/mmc", "share_of_atoms": 0.222, "formation_energy_eV_per_atom": -0.633, "structure_is_from": "the Materials Project"}], "energy_above_that_mixture_meV_per_atom": 2}, "structure": {"origin_choice": 2, "cell": {"a": 10.138, "c": 7.54}, "sites": [["Rb", "8g", 0.25, 0.0252, 0.5842], ["V", "2a", 0.75, 0.25, 0.75], ["Te", "8g", 0.25, 0.5362, 0.0669]], "relaxed_in": "r²SCAN+rVV10", "before_relaxation": {"source": "a guess, made by putting other elements into another crystal's structure, and relaxing or resizing it with learned potentials", "space_group": "P4_2/nmc", "origin_choice": 2, "cell": {"a": 10.294, "c": 7.691}, "sites": [["Rb", "8g", 0.25, 0.0247, 0.5813], ["V", "2a", 0.75, 0.25, 0.75], ["Te", "8g", 0.25, 0.5393, 0.0651]]}}, "notes_on_the_results": {"notes": ["Another state ties with parallel spins, which are shown by convention.", "The relaxed crystal is itself among the listed phases, one built by analogy with a form of Cs₄VTe₄.", "The magnetic order is undecided, since the lowest states are too close to rank with confidence. The spins lie 7.5 Å or more apart and hardly couple, so they would be paramagnetic at all but the lowest temperatures.", "The gap depends on the order: in r²SCAN+rVV10 and on the same k-points, another state, with opposed spins and no net moment, has a gap that is 0.06 eV wider.", "The band gap is direct, at Γ. Both edges of the gap belong to the majority spin. The valence bands are as high at A, to within 0.01 eV.", "Spin–orbit coupling changes the gap by at most a third, and on average narrows the direct gaps by under a third of the least one, so the bands are taken not to be inverted by it."], "on_the_method": {"known_error": "On compounds with a large volume per atom in our tests, it missed measured formation enthalpies by 0.06 eV per atom and volumes by 1.7% on average. Its competing phases and elements may have used any of our builds. Put on one zero, their energies agreed within 0.13 meV per atom in nine of ten, but about one magnetic run in fifty ended in another state."}}, "run_times": {"relaxation_and_ground_state": ["The learned potential PET-OMat, first guess at the structure, which DFT may not use (18 atoms): 15 s on 4 vCPUs (AMD EPYC).", "r²SCAN+rVV10 single point, 5 runs (spin-polarised): from 12 s (18 atoms, 3×3×3 k-mesh) to 54 s (36 atoms, 12 k-points, light settings) on 16 vCPUs (Intel Xeon), summing to 2.6 min.", "r²SCAN+rVV10 single point, 3 runs (18 atoms, 24 k-points, light settings): from 28 s to 47 s (spin-polarised) on 4 vCPUs (Intel Xeon), summing to 1.9 min.", "r²SCAN+rVV10 relaxation, 4 runs (spin-polarised): from 25 s (18 atoms, 54 k-points, 2 steps) to 50 s (36 atoms, 24 k-points, 2 steps) on 16 vCPUs (Intel Xeon), summing to 2.2 min.", "r²SCAN+rVV10 single point with band energies, 4 runs (18 atoms, spin-polarised): from 27 s (48 k-points, bands at 12 k-points) to 58 s (48 k-points, bands at 5 k-points) on 16 vCPUs (Intel Xeon), summing to 2.7 min.", "r²SCAN+rVV10+SOC single point with band energies, 2 runs (18 atoms, 16 k-points): 26 s (with a search for the band edges over many further k-points) and 1.7 min (bands at 14 k-points) on 16 vCPUs.", "Together these used 2.7 vCPU-hours."]}}